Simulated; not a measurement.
{"formula": "MnAs", "space_group": "P6_3/mmc", "property": "shifts of the vibrations at Γ with pressure", "method": {"name": "harmonic modes at Γ, from force constants by displacements in r²SCAN, in cells with 2% less and more volume, with the shape and atoms relaxed, in the same magnetic order", "program": "The DFT code, with our own scripts for the modes and their slopes", "known_error": "In our only test on a metal, Sb, the slope was nearly twice the measured one, while in 14 insulators without moments, half of 62 measured slopes, all under 10 cm⁻¹ per GPa, were met within 0.4."}, "notes": ["A Grüneisen parameter is −d ln ν/d ln V, and a slope is that times the frequency over the bulk modulus, both at zero pressure and 0 K.", "In our tests, two codes' Grüneisen parameters differed by up to 0.15 for lines above 170 cm⁻¹, and mostly by up to 0.4 for those from 90 to 150, and none under 90 was compared. For a line near 90 cm⁻¹ that pressure softens fast, they were −5.9 and −4.4.", "In our tests on 20 non-magnetic metals in r²SCAN, 1.5 times the k-points along each axis changed the highest line's Grüneisen parameter by 3% or less in 18, and by 10 and 14% in the other two.", "The magnetic order lowers the symmetry, and so splits some lines. Their means are given.", "The k-points can move a metal's low modes far: in our tests a denser mesh raised one by half in one metal, and made a large imaginary one real in another.", "The remaining notes are on the crystal's structure and ground state.", "r²SCAN can give a metal moments that are too large, or that the real one lacks, and can choose the wrong order.", "r²SCAN's large moments on Mn made several metals' volumes over 5% too large in our tests."], "caution": "Some of these results are doubtful; see the notes after them.", "structure": {"cell": {"a": 3.747, "c": 5.705}, "sites": [["Mn", "2a", 0, 0, 0], ["As", "2c", "1/3", "2/3", 0.25]], "relaxed_in": "r²SCAN", "starting_structure": "a calculated one from the Materials Project"}, "values": {"highest_mode_slope_cm-1_per_GPa": 4.2, "highest_mode_gruneisen_parameter": 1.15, "least_gruneisen_parameter_of_modes_from_50_cm-1": 1.0, "modes": [{"frequency_cm-1": 142, "symmetry": "B1g", "allowed_in": "neither Raman nor infrared", "gruneisen_parameter": 1.0, "slope_cm-1_per_GPa": 1.9, "kinetic_energy_and_motion": "As 100%"}, {"frequency_cm-1": 156, "symmetry": "E2g", "allowed_in": "Raman", "gruneisen_parameter": 2.0, "slope_cm-1_per_GPa": 4.2, "kinetic_energy_and_motion": "As 100%"}, {"frequency_cm-1": 161, "symmetry": "E2u", "allowed_in": "neither Raman nor infrared", "gruneisen_parameter": 2.2, "slope_cm-1_per_GPa": 4.8, "kinetic_energy_and_motion": "Mn 100%"}, {"frequency_cm-1": 207, "symmetry": "A2u", "allowed_in": "infrared", "gruneisen_parameter": 1.56, "slope_cm-1_per_GPa": 4.4, "kinetic_energy_and_motion": "Mn 58%, As 42%; stretches Mn–As"}, {"frequency_cm-1": 235, "symmetry": "E1u", "allowed_in": "infrared", "gruneisen_parameter": 1.68, "slope_cm-1_per_GPa": 5.4, "kinetic_energy_and_motion": "Mn 58%, As 42%; stretches Mn–As"}, {"frequency_cm-1": 269, "symmetry": "B2u", "allowed_in": "neither Raman nor infrared", "gruneisen_parameter": 1.15, "slope_cm-1_per_GPa": 4.2, "kinetic_energy_and_motion": "Mn 100%"}], "bulk_modulus_GPa": 74, "percent_change_of_axes_for_1_percent_of_volume": {"a": 0.28, "c": 0.43}}, "measured": ["Measured: bulk modulus 28.8 GPa (single crystal, Reuss value from compliances measured by Dörfler and Bärner)."], "ground_state": {"method": "r²SCAN", "program": "dft", "energy_above_hull_meV_per_atom": 0, "magnetic_order": "ferromagnetic"}, "notes_on_the_results": {"notes": ["If it's really a metal, free electrons largely hide the infrared lines.", "A separate calculation of its harmonic spectrum, by frozen waves, found no imaginary mode at its own wavevectors.", "The remaining notes are on the crystal's structure and ground state.", "The crystal's relaxation began in space group Pnma with 8 atoms in the primitive cell, and ended within 0.03 Å of the higher symmetry of space group P6_3/mmc."]}, "run_times": {"this_property": ["r²SCAN relaxation in a fixed cell, 6 runs (8 atoms, 648 k-points, spin-polarised): from 12 s (1 step) to 24 s (3 steps) on 16 vCPUs (AMD EPYC), summing to 1.7 min.", "r²SCAN finite-difference Γ-point phonons with their ground state, 3 runs (8 atoms, 648 k-points, spin-polarised): 6.7 to 8.0 min each on 16 vCPUs (AMD EPYC), summing to 22 min.", "Together these used 6.4 vCPU-hours."]}}